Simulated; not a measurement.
{"formula": "Er5Co2Te2", "space_group": "Cmcm", "property": "orbital make-up of the electronic states", "method": {"name": "r²SCAN, with Löwdin's projections of the states", "program": "our DFT code", "known_error": "In our tests on 61 crystals, our DFT code and VASP agreed within 0.05 eV on a centre and 1 point on a share nine times in ten, but another choice of orbitals often changes a share by 10 to 60% of itself, and typically moves a centre by 0.1 eV, or by 0.3 for an early metal's d and 0.7 for a metal's p."}, "notes": ["Our DFT code projects the states on free atoms' orbitals, made orthogonal by Löwdin's method, and our own script averages over energy, so counts and shares are approximate.", "A shell's centre is the mean energy of the middle 80% of its filled states, over all its element's atoms, and its marks are the means around their 10% and 90% points. Its count includes its share of the bonds, so a formally empty shell has one too.", "Energies are from the Fermi level, and states are counted down to −12 eV, or −17 for Er 5d, Te 5s and Te 5p. A shell may have gaps between its marks, so its centre is a mean and needn't be a level. Weight in a distant band can pull a mark far out, and the centre too.", "Densities of states are of both spins, and are converged to about 5%, except beside narrow peaks and in dips. Those at the Fermi level are averaged over about 0.1 eV, so beside a steep edge they take in its tail.", "The rest of the states lies in shells that aren't named, such as most elements' outer s, or in no orbital, as between the atoms. Most metals' empty p shells aren't projected on, so their neighbours' counts and shares take in part of that weight.", "The d shell of Er is wide enough to take in part of the neighbours' states, so its weight in the filled states and at the Fermi level can be too high.", "These states are calculated without spin–orbit coupling, which would split Te 5p.", "The remaining notes are on the crystal's structure and ground state.", "Er is calculated as trivalent, with its 4f electrons held in the core, so their moment and levels are left out. Its PAW file is pslibrary's, regenerated with an added f projector that was set by agreement with VASP.", "r²SCAN can give a metal moments that are too large, or that the real one lacks, and can choose the wrong order."], "caution": "The crystal's structure or ground state is in some doubt; see the notes after the results.", "structure": {"cell": {"a": 3.887, "b": 15.012, "c": 14.832}, "sites": [["Er", "4c", 0, 0.1055, 0.25], ["Er", "8f", 0, 0.2418, 0.6317], ["Er", "8f", 0, 0.4627, 0.1254], ["Co", "4c", 0, 0.3238, 0.25], ["Co", "4c", 0, 0.9132, 0.25], ["Te", "8f", 0, 0.119, 0.0381]], "relaxed_in": "r²SCAN", "starting_structure": "a calculated one from the Materials Project"}, "values": {"filled_shells": {"Er 5d": {"electrons_per_atom": 2.1, "centre_eV": -2.15, "lower_mark_eV": -5.8, "upper_mark_eV": -0.4}, "Co 3d": {"electrons_per_atom": 7.9, "centre_eV": -1.93, "lower_mark_eV": -3.0, "upper_mark_eV": -0.7}, "Te 5s": {"electrons_per_atom": 1.7, "centre_eV": -12.37, "lower_mark_eV": -12.8, "upper_mark_eV": -10.5}, "Te 5p": {"electrons_per_atom": 4.5, "centre_eV": -4.05, "lower_mark_eV": -5.5, "upper_mark_eV": -2.1}}, "states_at_the_fermi_level_per_eV_per_atom": 0.49, "mean_states_per_eV_per_atom_in_ranges_from_the_fermi_level": {"−1.5 to 0 eV": 0.84, "−0.3 to 0 eV": 0.59, "0 to 0.3 eV": 0.59, "0 to 1.5 eV": 0.82}, "shares_at_the_fermi_level_percent": {"Er 5d": 65, "Co 3d": 18, "Te 5p": 3, "the rest": 13}, "states_at_the_fermi_level_per_eV_per_atom_of_its_element": {"Er 5d": 0.57, "Co 3d": 0.4, "Te 5s": 0.008, "Te 5p": 0.059}}, "ground_state": {"method": "r²SCAN", "program": "our DFT code", "energy_above_hull_meV_per_atom": 0, "magnetic_order_without_4f_moments": "ferrimagnetic", "kind_of_order_is_decided_in_this_method": false}, "notes_on_the_results": {"notes": ["Within 1.5 eV of the Fermi level the density of states, per eV and atom and averaged over about 0.1 eV, is highest (1.34) at the lower end of that range. Within 1.5 eV of the Fermi level it is lowest (0.48) at +0.05 eV.", "The remaining notes are on the crystal's structure and ground state.", "The magnetic order is undecided, since the lowest states are too close to rank with confidence.", "A further run with spin–orbit coupling ended with markedly other moments than the ground state's, which may or may not be the coupling's doing."]}, "run_times": {"this_property": ["Our DFT code, r²SCAN single point with density of states (18 atoms, 300 k-points, 1,620-point k-mesh for the density of states, spin-polarised): 23 min on 16 vCPUs (AMD EPYC)."]}}